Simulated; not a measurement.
{"formula": "CaO", "space_group": "Fm-3m", "property": "the gap in a hybrid whose share of exact exchange follows the crystal's screening", "method": {"name": "a dielectric-dependent hybrid, starting from the crystal as relaxed in r²SCAN", "program": "dft", "run_in": "DD-r²SCANH", "in_general": "DD-r²SCANH is r²SCAN with a share 1/ε∞ of exact exchange at every range. Elements beyond Ni bring spin–orbit coupling, except beside some lanthanides. Zero-point motion, narrowing wide gaps by up to 1 eV, is omitted. Allowing for both, over 39 solids (Riemelmoser et al., 2026, Nat. Commun. 17, 8323) its mean error was 0.1 eV for gaps under 4.5 eV and 0.4 above. HSE06 rivals it only below 2 eV. The DFT code gives the permittivity and the levels, and our own scripts find the band edges among them.", "caveats": ["This hybrid has no fitted number, but its authors chose r²SCAN as its base by agreement with measured band gaps, and this crystal may have been among those compared."]}, "notes": ["The DFT code calculated the crystal as relaxed in r²SCAN, with no atom moved, in the dielectric-dependent hybrid DD-r²SCANH, which here is r²SCAN with 28.4% exact exchange at every range.", "That share is the inverse of the electronic permittivity, which by perturbation theory in r²SCAN is 3.52."], "values": {"band_gap_by_DD-r²SCANH_in_eV": 6.73, "excess_of_the_least_direct_gap_over_the_band_gap_by_DD-r²SCANH_in_eV": 0.43, "electronic_permittivity_by_r²SCAN": 3.52}, "structure": {"cell": {"a": 4.795}, "sites": [["Ca", "4a", 0, 0, 0], ["O", "4b", 0.5, 0.5, 0.5]], "relaxed_in": "r²SCAN", "starting_structure": "a measured one from the Crystallography Open Database"}, "notes_on_the_results": {"notes": ["Band gap in DD-r²SCANH, without spin–orbit coupling: 6.73 eV, indirect, from Γ to X. The least direct gap is 7.17 eV, at X."]}, "run_times": {"this_calculation": ["r²SCAN DFPT permittivity and Born charges with their ground state (2 atoms, 7×7×7 k-mesh, 8×8×8 k-mesh for the field's response in a reduced basis): 10 s on 4 vCPUs (Intel Xeon).", "r²SCAN-based global hybrid single point (2 atoms, 6×6×6 k-mesh): 2 s on 16 vCPUs (Intel Xeon).", "Together these used 72 vCPU-seconds."]}}